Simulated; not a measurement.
{"formula": "NiB", "space_group": "Cmcm", "property": "lattice thermal conductivity", "of": {"temperature_K": 300}, "method": {"name": "the phonons' Boltzmann equation with three-phonon, four-phonon and isotope scattering but none by electrons, and wave-like tunnelling between branches, on forces from r²SCAN", "program": "The DFT code, phono3py 4.13 and FourPhonon 1.3, with our own scripts for the force constants", "known_error": "In our test on six metals, against the lattice's part in published calculations that have the electrons' scattering, three came within 15% and three were about 2 to 4 times too high, and four carbides and nitrides that we checked for their high values were 4 to 9 times too high."}, "notes": ["The conductivity is a mean over directions, for the perfect lattice as it is at 0 K, whether or not that survives to this temperature.", "The force constants were fitted to the forces in 128 randomly displaced supercells, without the long-range forces of Born charges, which need a gap.", "In r²SCAN the crystal has no gap, or one of under 0.1 eV. Heat that electrons carry, which is most of a good metal's, is left out, and so is their scattering of phonons. In our test, InAs, InSb and black phosphorus, whose calculated gaps are under 0.1 eV, came within 13% of their measured conductivities. Cu, TiC and θ-TaN came within 15% of the lattice's part in published calculations that have that scattering, but W was 4 times as high. Al was about 2 to 3.5 times as high as published even without it. TiN, HfN, TaC and NbC, which were checked for their high values, were 4 to 9 times as high as published lattice parts.", "The strongest bonds set the cubic forces' share, which says little of a loosely held atom.", "The carriers' medians are weighted by the heat that each mode carries, and that of the free path needn't be the product of the other two. These medians follow whichever modes still carry the heat, so more scattering can raise them.", "Branches are counted from the lowest at each wavevector.", "The phonons' mesh has 3,570 wavevectors, and a listed mode's share of the heat is that of all its equivalent wavevectors together. The modes nearest Γ also stand for the longer waves that the mesh misses, so their shares, and those of the lowest frequencies, depend on the mesh.", "The grains' walls are taken to scatter every phonon.", "The heat capacity and the diffusivity too are the vibrations' alone.", "The supercells' electrons are smeared by 0.2 eV, which weakens any anomaly that comes from the Fermi surface.", "Wavevectors q are in the reciprocal axes of the conventional cell."], "structure": {"cell": {"a": 2.917, "b": 7.308, "c": 2.964}, "sites": [["Ni", "4c", 0, 0.1467, 0.25], ["B", "4c", 0, 0.432, 0.25]], "relaxed_in": "r²SCAN", "starting_structure": "a measured one from the Crystallography Open Database"}, "values": {"conductivity_W_per_m_K": 24, "conductivity_by_axis_W_per_m_K": {"a": 21, "b": 22, "c": 27}, "isotopically_pure_conductivity_W_per_m_K": 26, "conductivity_in_100_nm_grains_W_per_m_K": 15, "lattice_thermal_diffusivity_mm2_per_s": 6.1, "isochoric_heat_capacity_MJ_per_m3_K": 3.89, "heat_carriers": {"median_free_path_nm": 38, "median_speed_km_per_s": 3.5, "median_lifetime_ps": 10, "percent_of_heat_capacity_that_carries_half_the_heat": 1.9}, "frequency_below_which_heat_is_carried_cm-1": {"50%": 123, "90%": 208}, "percent_of_heat_by_frequency_cm-1": {"0 to 50": 11, "50 to 75": 17, "75 to 100": 9, "100 to 125": 14, "125 to 150": 16, "150 to 175": 16, "175 to 200": 6, "200 to 225": 5, "225 to 250": 3, "over 250": 4}, "percent_of_heat_by_branch": {"1": 26, "2": 26, "3": 38, "4": 4, "5": 3, "6": 1, "7 to 12": 2}, "modes_that_carry_the_most_heat": [{"branch": 3, "at": "q = (0, 0, 1/15)", "equivalent_wavevectors": 2, "frequency_cm-1": 56, "speed_km_per_s": 7.2, "lifetime_ps": 130, "percent_of_heat": 4.6}, {"branch": 3, "at": "q = (0, 1/7, 0)", "equivalent_wavevectors": 2, "frequency_cm-1": 54, "speed_km_per_s": 8.1, "lifetime_ps": 100, "percent_of_heat": 3.6}, {"branch": 3, "at": "q = (1/17, 0, 0)", "equivalent_wavevectors": 2, "frequency_cm-1": 46, "speed_km_per_s": 6.7, "lifetime_ps": 120, "percent_of_heat": 3.0}, {"branch": 2, "at": "q = (0, 1/7, 1/15)", "equivalent_wavevectors": 4, "frequency_cm-1": 45, "speed_km_per_s": 4.3, "lifetime_ps": 100, "percent_of_heat": 2.0}, {"branch": 3, "at": "q = (1/17, 1/7, 0)", "equivalent_wavevectors": 4, "frequency_cm-1": 72, "speed_km_per_s": 7.5, "lifetime_ps": 35, "percent_of_heat": 1.9}, {"branch": 3, "at": "q = (1/17, 1/7, 1/15)", "equivalent_wavevectors": 8, "frequency_cm-1": 91, "speed_km_per_s": 7.1, "lifetime_ps": 13, "percent_of_heat": 1.2}, {"branch": 1, "at": "q = (1/17, 1/7, 0)", "equivalent_wavevectors": 4, "frequency_cm-1": 36, "speed_km_per_s": 3.7, "lifetime_ps": 82, "percent_of_heat": 1.1}, {"branch": 1, "at": "q = (1/17, 0, 1/15)", "equivalent_wavevectors": 4, "frequency_cm-1": 32, "speed_km_per_s": 3.2, "lifetime_ps": 100, "percent_of_heat": 1.1}], "heat_capacity_weighted_anharmonic_linewidth_percent_of_frequency": 0.94, "cubic_forces_at_classical_thermal_displacements_percent_of_harmonic": 16, "four_phonon_percent_of_heat_carrying_phonons_scattering": 9, "tunnelling_percent_of_conductivity": 0}, "measured": ["Measured: thermal conductivity 21.9 W/(m K).", "Measured: thermal conductivity 22 W/(m K)."], "ground_state": {"method": "r²SCAN", "program": "dft", "energy_above_hull_meV_per_atom": 2, "magnetic_order": "none"}, "notes_on_the_results": {"notes": ["The conductivity would be 12% higher without four-phonon scattering, and 4% lower in the relaxation-time approximation.", "Our own correction for the longest sound waves, which phono3py's mesh samples poorly, gives 10% of the conductivity.", "A separate calculation of its harmonic spectrum, by frozen waves, found no imaginary mode at its own wavevectors."]}, "run_times": {"this_property": ["Drawing of randomly displaced supercells: 2 s on 4 vCPUs (AMD EPYC).", "r²SCAN single point, 112 runs: from 9 s (20 atoms, 112 k-points) to 67 s (32 atoms, 75 k-points) on 16 vCPUs, summing to 40 min.", "r²SCAN single point, 20 runs: from 23 s (16 atoms, 5×5×5 k-mesh) to 47 s (16 atoms, 140 k-points) on 4 vCPUs (AMD EPYC), summing to 12 min.", "phono3py and FourPhonon, phonon Boltzmann transport with three-phonon scattering and randomly sampled four-phonon processes, after a fit of force constants to given forces (4 atoms, 3,570 three-phonon q-points): 6.1 min on 16 vCPUs (Intel Xeon).", "Together these used 13 vCPU-hours."]}}